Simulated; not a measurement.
{"formula": "ZrTe3O8", "space_group": "Ia-3", "property": "the electronic and static permittivities, Born charges and optical vibrations at Γ", "method": {"name": "the dielectric response, starting from the crystal as relaxed in RPBE", "program": "our DFT code", "run_in": "RPBE", "as_run": ["Our DFT code calculated the response to a field and the vibrations at Γ by perturbation theory in RPBE, for the relaxed crystal."], "by_quantity": ["birefringence: RPBE, of the electrons alone, at long wavelengths; in size", "refractive index: RPBE, of the electrons alone, at long wavelengths"], "in_general": "Perturbation theory gives the electronic permittivity and, except in most magnets, the Born charges. Where it can't take the ground state's functional, another stands in. Harmonic vibrations give the ions' part. Against measurements, r²SCAN's electronic permittivity was typically 5% off (HSE06's 2%), at worst 31% high or 66% low, and the top frequency 3%. Across 120 crystals, r²SCAN's static permittivity was typically 4% off below 20, and 21% above. Our DFT code gives the electrons' response and force constants. A repeat uses VASP. Our own scripts take slopes where runs give only forces or Berry phases, impose symmetry and sum rules, find the modes, and apply Gonze and Lee's formulas."}, "notes": ["Our DFT code calculated the response to a field and the vibrations at Γ by perturbation theory in RPBE, for the relaxed crystal."], "caution": "Some of these results are doubtful; see the notes after them.", "structure": {"cell": {"a": 11.931}, "sites": [["Zr", "8a", 0, 0, 0], ["Te", "24d", 0.1846, 0, 0.25], ["O", "16c", 0.1632, 0.1632, 0.1632], ["O", "48e", 0.0608, 0.1436, 0.584]], "relaxed_in": "RPBE", "starting_structure": "a measured one from the Crystallography Open Database"}, "values": {"electronic_permittivity": 4.32, "static_permittivity": null, "refractive_index": 2.079, "birefringence": 0, "lowest_optical_vibration_at_Γ_in_cm⁻¹": -113, "highest_vibration_at_Γ_without_the_longitudinal_shift_in_cm⁻¹": 824, "highest_vibration_at_Γ_with_the_longitudinal_shift_in_cm⁻¹": 824}, "notes_on_the_results": {"notes": ["Electronic permittivity ε∞, with the ions held: 4.32. Well below the gap and above the vibrations, the mean gives a refractive index of 2.079.", "Born charges in e, as means over directions: Zr +6.25 (principal values +5.82, +5.82 and +7.13), Te +4.05 (principal values +2.24, +3.18 and +6.74), O1 −2.62 (principal values −3.49, −3.49 and −0.87), O2 −2.20 (principal values −4.23, −1.55 and −0.80).", "The static permittivity is too unsure to count as a result. A vibration at Γ is imaginary, at 113i cm⁻¹, so in RPBE the crystal would distort, unless zero-point motion or heat holds it. The ions' response holds only at a minimum. Moving the atoms along the vibration at 113i cm⁻¹ would lower the space group to Iba2 or R3, or further, depending on how its components are combined. From the electrons and the real vibrations alone, the static permittivity would be 18.1.", "Optical vibrations at Γ, without the longitudinal shift, run from 113i to 824 cm⁻¹, and number 141. Other imaginary ones lie at 104i cm⁻¹. The lowest one's kinetic energy is 77% Te and 21% O, and the highest one's 94% O. With the field that a long polar wave brings, the polar vibrations reach 759 cm⁻¹ at most, so the highest frequency is still the 824 of one that isn't polar.", "By site, the lowest vibration's kinetic energy is 77% Te and 16% O1."], "on_the_method": {"caveats": ["The static permittivity is too unsure to count as a result. A vibration at Γ is imaginary, at 113i cm⁻¹, so in RPBE the crystal would distort, unless zero-point motion or heat holds it.", "Other imaginary ones lie at 104i cm⁻¹."]}}, "run_times": {"this_calculation": ["Our DFT code, RPBE DFPT Γ-point phonons, permittivity and Born charges with their ground state (48 atoms, 3×3×3 k-mesh, 3×3×3 k-mesh for the density and further k-points of its own for the field's response): 1.8 min on 16 vCPUs (AMD EPYC)."]}}